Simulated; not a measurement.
{"formula": "SrCo3P2", "space_group": "C2/m", "property": "magnetic ground state among collinear orders", "method": {"name": "r²SCAN", "program": "dft", "known_error": "On metals of V to Ni other than oxides and halides in our tests, it told rightly whether a magnet has a net moment or is an antiferromagnet in 82 of 96, made strong magnets' net moments 14% too large on average, and gave moments to 13 of 22 that have no magnetic order. Its competing phases and elements may have used any of our builds. Put on one zero, their energies agreed within 0.13 meV per atom in nine of ten, but about one magnetic run in fifty ended in another state."}, "notes": ["The moments are spins alone, and a site's is that within a sphere whose radius is about 0.4 of its atom's shortest bond.", "A label such as Co1 counts that element's sites, in the structure's order.", "The polarisation is averaged over about 0.1 eV.", "Moments that are too large can reverse the polarisation's sign, as they do in iron.", "r²SCAN puts the magnetic metals Cr, Fe and Co too low in energy beside many of their compounds, so one that has been made can seem unstable, most of all where that element is among its competing phases.", "In our tests r²SCAN made most magnetic metals' net moments too large, a few by over half. A weak moment can be several times too large, and even a large one may not be real."], "caution": "Some of these results are doubtful; see the notes after them.", "values": {"magnetic_order": "ferromagnetic", "kind_of_order_is_decided_in_this_method": true, "net_moment_μB_per_formula_unit": 2.39, "magnetisation_T": 0.31, "site_moments_μB": {"Co1": 0.91, "Co2": 0.55, "Co3": 1.18}, "spin_polarisation_at_fermi_level_percent": 41, "list_of_orders": [{"order": "parallel spins", "energy_meV_per_magnetic_atom": 0}, {"order": "spins opposed in none of the Co2–Co3 pairs at 2.40 Å, none of the Co1–Co1 pairs at 2.42 Å, all at 5.30 Å and none of the Co1–Co3 pairs at 5.45 Å", "energy_meV_per_magnetic_atom": 5.9}, {"order": "spins opposed in none of the Co1–Co1 pairs at 2.42 Å, none at 5.30 Å and all of the Co1–Co3 pairs at 5.45 Å (1.1 μB on only 2/3 of the Co)", "energy_meV_per_magnetic_atom": 20}, {"order": "spins opposed in all of the Co2–Co3 pairs at 2.40 Å, none of the Co1–Co1 pairs at 2.42 Å, none at 5.30 Å and none of the Co1–Co3 pairs at 5.45 Å", "energy_meV_per_magnetic_atom": 28}]}, "structure": {"cell": {"a": 14.474, "b": 3.725, "c": 7.308, "beta": 113.93}, "sites": [["Sr", "4i", 0.1459, 0, 0.0585], ["Co", "4i", 0.043, 0, 0.3886], ["Co", "4i", 0.3151, 0, 0.5552], ["Co", "4i", 0.4129, 0, 0.3569], ["P", "4i", 0.1875, 0, 0.647], ["P", "4i", 0.474, 0, 0.7738]], "relaxed_in": "r²SCAN", "starting_structure": "a calculated one from the Alexandria database"}, "ground_state": {"method": "r²SCAN", "program": "dft", "energy_above_hull_meV_per_atom": 100}, "notes_on_the_results": {"notes": ["By their coarse meshes of k-points, the list's energies can be several meV off.", "This is the lowest state found from 33 collinear starts. The list's distances and energies, per Co, are from rougher runs with fewer k-points, on the structure relaxed from parallel spins. With the two compared states relaxed and with the full k-points, the best other state lies 6.0 meV per Co higher. The list leaves out further states, from +21 up."]}}